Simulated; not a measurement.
{"step": "AlH2(iPr-amd)* → AlH2* + iPr-amd*", "abbreviations": {"iPr-amd": "N,N'-diisopropylacetamidinate, C8H17N2"}, "face": "θ-CuAl₂(101)", "about": "Part of a network of reactions for the thermal atomic layer deposition of CuAl2 on itself. The slab was cut from the crystal at rev-vdW-DF2's lattice (a = 6.044, c = 4.870 Å), and is 6.3 Å thick, with its lowest 42% of atoms held and Al and Cu outermost. In rev-vdW-DF2 its surface energy is 20% above that of the lowest face that was tried, (001), at chemical potentials midway between those of the film's equilibria with its two neighbouring solids. In rev-vdW-DF2's tests of this slab with Cl, CO and an adatom, a finer k-mesh than the energies' moved an energy of adsorption by up to 0.03 eV (2.5%), a wider cell (where the site was the same) by 0.01 eV (1.1%), and more held layers by 0.11 eV (10.4%), where the percentages are of those energies' mean size. By rev-vdW-DF2's static energies this ending would take up more Al even at the film's Al-poor limit, so a lone fragment here binds to a face that would probably be partly covered. The film is taken to be this form of the crystal, though it may grow in another, or be amorphous.", "method": "Plane-wave PAW DFT in our DFT code. rev-vdW-DF2 made the structures and vibrations, from starts that learned potentials proposed, and r²SCAN+rVV10, optB88-vdW and RPBE are single points on those structures. optB88-vdW is close kin to rev-vdW-DF2, so their agreement shows little, and RPBE has no dispersion, so it binds large fragments too weakly. A star marks what is adsorbed. Each fragment is alone in its cell on a clean face, where a film that grows is crowded and rough. Energies are electronic, with no zero-point energy unless they say so. The slab is Al64Cu32, with its lowest 40 atoms held, in a cell of 1.88 nm² by 25 Å, with a dipole correction. Its k-mesh is 2×2 shifted for structures and 2×2 shifted for energies, which are extrapolated from a Gaussian smearing of 0.2 eV. Each energy had a search for lower electronic states. rev-vdW-DF2's also tested for a magnet, and the other methods have spin only where it found one. Wavenumbers are with the slab held still, so by the reduced mass the stretch of a bond to one of its atoms is too low, by up to about half where that atom is much the lighter. Reactants and products are each at their lowest found, and apart, from runs that aren't among those timed here. Free molecules and solids were relaxed in rev-vdW-DF2 too, in cells and meshes of their own, and each method has one cutoff for them and the slab. Atoms count as bonded within 1.22 times the sum of their covalent radii plus 0.1 Å, and hollows of different stacking aren't told apart.", "search": "The learned potential PET-MAD began 32 scans, and refined the lowest, which it also tried at 24 other places. Another learned potential climbed from 32 copies of the lowest tops. DFT tried 3 of the lowest paths, and a lower one may exist. Moves between sites and conformers are taken to be faster than the step. One calculator jumped between all these structures, which is the likely cause of any warning on its trajectory's energy.", "known_errors": ["Against 15 barriers of small molecules on Ru, Rh, Ir and NiAl, derived from measurements (three are those of functionals that match molecular beams, one of them RPBE), the mean absolute error was 0.41 eV (46% of the mean size) in rev-vdW-DF2, 0.50 (55%) in r²SCAN+rVV10, 0.35 (39%) in optB88-vdW and 0.16 (18%) in RPBE. On average rev-vdW-DF2 put the 7 from the gas 0.56 eV (77%) too low, the 5 splittings on the surface 0.29 eV (31%) too low and the 3 recombinations 0.28 eV (22%) too high. In rev-vdW-DF2, 29 differences between them of over 0.2 eV (0.87 on average) were 58% off, and 86% had the right sign. So rev-vdW-DF2 missed our pass mark (0.2 eV and 25%, with differences under 50% off and 85% right in sign). RPBE met it. Trends between faces are barely tested. No measured case had a halogen, a precursor or a large ligand, or was on Mo or a silicide.", "In all 26 whole reactions that were checked against tabulated enthalpies (of metal halides, carbonyls and RuO₄), all four methods put the way from the gaseous precursor to the film too far uphill, by a mean 1.6 to 1.9 eV a molecule (47% to 57% of the mean size). Their spread doesn't show this error, and how it's shared among the steps is unknown.", "A random 162 steps were searched again on PET-MAD alone, about three times as hard and from another seed. In rev-vdW-DF2 its top was over 0.1 eV lower (about 14% of a typical barrier) in 24, and that much higher in 11. Only 10 of the lower ones were converged saddles that lead to the products, and those were at most 0.5 eV lower.", "As a test of the program alone, VASP made r²SCAN+rVV10 single points on the same structures for 1099 steps of smaller fragments without spin. Its barriers differed from our DFT code's by a mean 0.004 eV (0.6% of their mean size), and by at most 0.03."], "outcome": "The top is a saddle that was converged on DFT's forces, with a negative curvature along its mode. DFT relaxations from its two sides gave the structures before and after it. Those could stop at 0.05 eV/Å, so either may be a shelf and no true minimum.", "top_above_the_reactants_eV": {"r²SCAN+rVV10": 1.15, "RPBE": 1.12}, "top_above_the_free_molecule_eV": {"r²SCAN+rVV10": -0.65, "optB88-vdW": -0.4, "RPBE": 1.37, "signs": "differ, but only by RPBE's"}, "reaction_energy_eV": {"rev-vdW-DF2": 0.2, "r²SCAN+rVV10": 0.41, "optB88-vdW": 0.19, "RPBE": 0.25, "range": "0.22 eV, 84% of their mean size (0.22 eV without RPBE)", "signs": "agree"}, "rates": {"about": "By transition-state theory, at kT/h over the highest in free energy of the top and the two sides, with no tunnelling, diffusion or count of equivalent paths. Where two fragments meet, a constant is per site, and is to be multiplied by both coverages. The adsorbate's atoms vibrate harmonically on a rigid slab, with imaginary modes and those under 50 cm⁻¹ raised to that, which understates the entropy of what is loosely bound.", "°C": [200, 300, 400], "forward": {"rev-vdW-DF2_zero_point_change_to_the_top_eV": 0.04, "rev-vdW-DF2_prefactor_over_the_top_at_300_°C_per_s": "2.0e+12", "log10_rate_constant_per_s": {"rev-vdW-DF2": [1.5, 3.4, 4.7], "r²SCAN+rVV10": [-0.4, 1.8, 3.4], "optB88-vdW": [1.4, 3.3, 4.6], "RPBE": [0.0, 2.1, 3.6], "range": [1.9, 1.6, 1.3], "range_without_RPBE": [1.9, 1.6, 1.3]}}, "backward": {"rev-vdW-DF2_zero_point_change_to_the_top_eV": 0.06, "rev-vdW-DF2_prefactor_over_the_top_at_300_°C_per_s": "2.9e+11", "log10_rate_constant_per_s": {"rev-vdW-DF2": [2.6, 4.1, 5.2], "r²SCAN+rVV10": [3.0, 4.4, 5.4], "optB88-vdW": [2.5, 4.0, 5.0], "RPBE": [1.6, 3.3, 4.5], "range": [1.4, 1.1, 0.9], "range_without_RPBE": [0.5, 0.4, 0.4]}}, "from_the_gas": {"about": "Of an ideal gas that is trapped at every collision, and then either leaves or takes this step, on 15 sites a nm².", "collisions_per_site_and_s_at_10_Pa": [6200.0, 5600.0, 5200.0], "log10_chance_per_collision": {"rev-vdW-DF2": [-3.5, -4.1, -4.4], "r²SCAN+rVV10": [-0.8, -1.8, -2.5], "optB88-vdW": [-3.4, -3.9, -4.3], "RPBE": [-22.3, -19.6, -17.6], "range": [21.5, 17.8, 15.1], "range_without_RPBE": [2.7, 2.3, 1.9]}}}, "in_rev-vdW-DF2": {"apart": {"AlH2(iPr-amd)*": "Al to 1 Al and 1 Cu; N to 1 Al; H to 1 Al and 1 Cu", "AlH2*": "Al to 2 Al and 1 Cu; H to 1 Al", "iPr-amd*": "C to 1 Al; N to 1 Al and 1 Cu; N to 1 Al"}, "along_the_path": {"before": {"eV_against_the_top_on_the_structures_mesh": -0.82, "parting_Al1–N18_Å": 1.95, "bonded": "Al to 3 Al and 1 Cu; N to 1 Al; H to 1 Al"}, "top": {"eV_against_the_top_on_the_structures_mesh": 0.0, "parting_Al1–N18_Å": 2.45, "bonded": "Al to 2 Al and 2 Cu; N to 1 Al; N to 1 Cu; H to 1 Al"}, "after": {"eV_against_the_top_on_the_structures_mesh": -0.37, "parting_Al1–N18_Å": 4.16, "bonded": "Al to 2 Al and 1 Cu; N to 1 Al; N to 1 Cu; H to 1 Al"}}, "at_the_top": {"bonds_to_the_slab_Å": {"Al1–Al(s)": [2.58, 2.98], "Al1–Cu(s)": [2.77, 2.94], "N7–Al(s)": [1.95], "N18–Cu(s)": [2.12], "H30–Al(s)": [1.77]}, "own_bonds_Å": {"C2–C6": 1.51, "C6–N7": 1.34, "N7–C8": 1.49, "C8–C10": 1.53, "C8–C14": 1.53, "Al1–N18": 2.45, "C6–N18": 1.36, "N18–C19": 1.51, "C19–C21": 1.52, "C19–C25": 1.53, "Al1–H29": 1.6, "Al1–H30": 1.69}, "bader_charge_e": "not given, as its basins were doubtful", "work_function_eV": {"clean": 4.58, "with_it": 3.77}, "d_band_centre_of_the_bonded_atoms_when_clean_eV": -3.3, "largest_move_of_a_slab_atom_Å": 0.7, "wavenumbers_cm-1": "123i 48 50 55 75 85 106 133 147 157 167 179 186 230 238 251 263 287 304 313 326 383 411 427 429 458 492 512 577 590 623 678 776 796 869 897 900 909 926 929 989 1008 1013 1059 1085 1115 1116 1125 1154 1160 1285 1301 1311 1337 1341 1347 1355 1363 1367 1374 1413 1417 1419 1421 1431 1441 1444 1445 1450 1462 1476 1491 1809 2798 2909 2921 2936 2943 2957 2976 2982 2998 3001 3004 3011 3014 3019 3027 3036 3124", "structure_Å": "Al1 0.00 0.00 1.44; C2 -1.58 -2.25 4.08; H3 -2.53 -2.61 4.52; H4 -1.35 -1.27 4.51; H5 -0.80 -2.95 4.39; C6 -1.69 -2.18 2.57; N7 -1.30 -3.21 1.82; C8 -0.57 -4.39 2.37; H9 -0.39 -5.00 1.46; C10 0.83 -4.09 2.92; H11 1.39 -5.04 2.97; H12 0.84 -3.64 3.92; H13 1.38 -3.43 2.23; C14 -1.42 -5.30 3.26; H15 -1.58 -4.90 4.27; H16 -2.41 -5.47 2.79; H17 -0.93 -6.27 3.35; N18 -2.15 -1.03 2.00; C19 -3.11 -0.25 2.87; H20 -3.19 -0.78 3.82; C21 -4.51 -0.29 2.26; H22 -4.53 0.22 1.29; H23 -5.22 0.22 2.93; H24 -4.86 -1.32 2.12; C25 -2.69 1.17 3.20; H26 -3.37 1.56 3.98; H27 -1.66 1.23 3.59; H28 -2.77 1.85 2.34; H29 0.54 -0.27 2.93; H30 -0.75 1.51 1.26; Al(s) 0.19 -0.93 -0.96; Cu(s) 2.13 0.55 -0.24; Cu(s) -2.32 -0.93 -0.11; Al(s) -1.84 1.74 -0.12; Al(s) -1.91 -3.41 -0.02"}}, "notes": ["Whatever has over nine atoms other than H is in a wider cell than the rest. Each energy is taken against its own cell's clean slab.", "In RPBE the reactant lies above the free molecule at this structure, so that method's rates here mean little.", "No barrier was sought between the gas and its adsorbed state."], "run_times": ["a search for a fragment's poses with the learned potential PET-MAD (126 atoms): 1,027 s on 16 vCPUs (Intel Xeon).", "a search for a step's saddles with the learned potential PET-MAD (126 atoms): 2,525 s on 16 vCPUs (Intel Xeon).", "rev-vdW-DF2 search for a saddle and its ends in our DFT code, with the learned potential PET-MAD choosing the steps, 2 runs (126 atoms): 2,339 to 6,932 s each on 16 vCPUs (Intel Xeon).", "rev-vdW-DF2 relaxation of a slab in our DFT code (96 atoms): 142 s on 16 vCPUs (Intel Xeon).", "rev-vdW-DF2 single point on a slab in our DFT code, with a search for lower electronic states, 3 runs (96 to 126 atoms): 40 to 200 s each on 16 vCPUs (AMD EPYC, Intel Xeon).", "r²SCAN+rVV10 single point on a slab in our DFT code, with a search for lower electronic states, 2 runs (96 to 126 atoms): 136 to 303 s each on 16 vCPUs (Intel Xeon).", "optB88-vdW single point on a slab in our DFT code, with a search for lower electronic states, 2 runs (96 to 126 atoms): 31 to 71 s each on 16 vCPUs (AMD EPYC, Intel Xeon).", "RPBE single point on a slab in our DFT code, with a search for lower electronic states, 2 runs (96 to 126 atoms): 27 to 47 s each on 16 vCPUs (AMD EPYC).", "searches for saddles and their ends with a learned potential, and not DFT (126 atoms): 25 s on one shared H100.", "rev-vdW-DF2 force constants of an adsorbate by finite differences in our DFT code, 5 runs (126 atoms): 802 to 2,237 s each on 16 vCPUs (AMD EPYC, Intel Xeon)."]}